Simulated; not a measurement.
{"formula": "CaMgP2O7", "space_group": "P-1", "property": "doping limits", "method": {"name": "r²SCAN supercells of the charged native defects, at one k-point, corrected for their size, and set against HSE06's band edges", "program": "VASP 6.6.1, with our DFT code for the band edges and the permittivity, and pydefect 0.10.1 for the correction", "known_error": "Where two crystals' limits differed by 0.75 eV or more, the one with the lower value had reached the higher measured carrier density in 26 of 26 p-type pairs, mostly against three oxides, and 36 of 47 n-type ones, and in wide gaps the limits can be too hopeful by 0.7 eV or more."}, "notes": ["The limits are from vacancies of Ca, Mg, P and O; the vacancy of a whole P₂O₇ ion; interstitial Ca, Mg, P and O; the antisites O on Ca, O on Mg, O on P, Ca on O, Mg on O, P on O, P on Ca, P on Mg and Mg on P. Of the sites of O, only three were calculated. Net charges are in brackets, with any spin. With its electrons paired, each is taken at its usual charges, or, if it has none, at growing charges of both signs, up to one that is too great for it, and beyond 4 only as far as its ions' full charges lead. Unpaired electrons are tried where one of those states has a level for them. A listed state needn't be the defect's stable one anywhere in the gap, and at a high charge may include carriers that the host traps beside it. No molecular ion was calculated as an interstitial. The supercell has 88 atoms, and its images lie 9.5 Å apart. There, at one mean-value k-point, away from Γ, VASP relaxed 171 defect structures with PBEsol, and then, with r²SCAN, each defect's best at each charge that it held. A relaxation stops, often at its first step in the second functional, once it is predicted to gain under 4 meV more in the first or 8 meV in the second, and that gain is counted. One that runs out of steps may have up to 50 meV left. The size correction (after Kumagai and Oba) uses a static permittivity of 6.8 to 10.7 by axis.", "A limit is the Fermi level at which the first of these native defects costs nothing, and says nothing of whether a dopant dissolves or is shallow.", "The remaining notes are on the crystal's structure and ground state.", "The gap in r²SCAN is typically 20 to 30% too narrow, by our tests."], "caution": "Some of these results are doubtful; see the notes after them.", "structure": {"cell": {"a": 6.437, "b": 6.531, "c": 6.622, "alpha": 66.14, "beta": 87.03, "gamma": 82.52}, "sites": [["Ca", "2i", 0.14, 0.2313, 0.3203], ["Mg", "2i", 0.3512, 0.4017, 0.7251], ["P", "2i", 0.142, 0.7307, 0.2493], ["P", "2i", 0.3709, 0.8615, 0.8276], ["O", "2i", 0.029, 0.3949, 0.7828], ["O", "2i", 0.066, 0.8838, 0.3631], ["O", "2i", 0.2195, 0.8947, 0.0169], ["O", "2i", 0.2716, 0.7066, 0.7534], ["O", "2i", 0.3283, 0.5542, 0.3646], ["O", "2i", 0.3743, 0.1023, 0.6575], ["O", "2i", 0.4158, 0.244, 0.063]], "relaxed_in": "r²SCAN", "starting_structure": "a guess, made by putting other elements into another crystal's structure, and relaxing or resizing it with learned potentials"}, "values": {"host_band_gap_eV": 7.22, "p_type_limit_above_valence_band_eV": null, "n_type_limit_below_conduction_band_eV": 2.31, "growth_for_these_limits": "the best for each doping", "are_only_lower_bounds": true}, "ground_state": {"method": "r²SCAN", "program": "our DFT code", "energy_above_hull_meV_per_atom": 0, "magnetic_order": "none"}, "notes_on_the_results": {"notes": ["Aligned by the mean electrostatic potential, HSE06's valence-band top lies 0.85 eV below r²SCAN's, and its conduction-band bottom 0.29 eV above r²SCAN's, whose gap is 6.08 eV with the supercell's settings. The chemical potentials are bounded by the crystal's competing phases, calculated in our DFT code with r²SCAN at 0 K, and by O₂ at 1000 K and 1 bar, with free energies from CODATA and the NIST-JANAF tables. Any lower form of its own formula is ignored.", "p-type limit: not settled, since the whole cell rearranged around one form of Mg on O (4+), which might pin first. The structures that did settle put it at 0.87 eV or more, counted from the valence-band top into the gap. With the Fermi level at that value, the O vacancy (2+) costs nothing. This is with chemical potentials, counted from the elements at 0 K, of −7.33 eV for Ca, −6.06 eV for Mg, −5.34 eV for P and −1.10 eV for O, in equilibrium with O₂ gas at 1000 K and 1 bar, solid Ca₂P₂O₇, solid Mg₂P₂O₇ from the Materials Project and solid MgP₂O₆ from the Materials Project.", "In that growth, with the Fermi level at the valence-band top, the formation energies, in the order in which the donors would pin it, are −1.73 eV for the O vacancy (2+), −1.33 eV for interstitial Mg (2+), −1.75 eV for the P₂O₇ vacancy (4+), −1.58 eV for Ca on O (4+), −1.14 eV for P on Mg (3+), −0.42 eV for interstitial Ca (2+), −0.33 eV for P on Ca (3+), −0.17 eV for interstitial P (5+), 0.37 eV for Mg on O (4+), 1.43 eV for P on O (5+), 1.96 eV for interstitial P (4+, spin 1/2), 1.99 eV for P on O (4+, spin 1/2), 1.98 eV for the P₂O₇ vacancy (3+, spin 1/2), 1.35 eV for P on Mg (2+, spin 1/2), 2.81 eV for Ca on O (3+, spin 1/2), 1.90 eV for P on Ca (2+, spin 1/2), 3.12 eV for Mg on O (3+, spin 1/2), 2.40 eV for Mg on O (2+), 2.46 eV for Ca on O (2+), 4.15 eV for P on O (3+), 1.87 eV for the O vacancy (+, spin 1/2), 5.76 eV for P on O (2+, spin 1/2), 4.11 eV for interstitial Mg (+, spin 1/2), 5.16 eV for interstitial Ca (+, spin 1/2), 5.84 eV for O on Ca (+, spin 1/2), 7.37 eV for Mg on O (+, spin 1/2), 7.60 eV for P on O (+), 7.62 eV for O on P (+) and 8.23 eV for Ca on O (+, spin 1/2). Where a defect costs more at a greater charge, by these energies it never takes that charge with the Fermi level in the gap. For a lower form of P on O (5+) there is only a rough estimate from PBEsol, by which it would pin the Fermi level later. Around the O vacancy (2+), one P atom nearby moves 1.2 Å away from the site, and then has 4 O at 1.47 to 1.67 Å.", "n-type limit: 2.31 eV, counted from the conduction-band bottom into the gap. With the Fermi level there, the Ca vacancy (2−) costs nothing. This is in the growth that favours n-type doping most, with chemical potentials, counted from the elements at 0 K, of −4.45 eV for Ca, −3.17 eV for Mg, 0.00 eV for P and −3.45 eV for O, in equilibrium with elemental P, solid Ca₂P₂O₇, solid Mg₂P₂O₇ from the Materials Project and solid Mg₃(PO₄)₂ from the Materials Project.", "In that growth, with the Fermi level at the conduction-band bottom, the formation energies, in the order in which the acceptors would pin it, are −4.61 eV for the Ca vacancy (2−), −4.45 eV for the Mg vacancy (2−), −6.26 eV for O on Mg (4−), −3.12 eV for interstitial O (2−), −2.74 eV for O on Mg (3−, spin 1/2), −2.57 eV for O on Ca (3−, spin 1/2), −3.74 eV for the P vacancy (5−), −2.24 eV for Mg on P (3−), −1.27 eV for P on O (3−), −1.63 eV for the P vacancy (4−, spin 1/2), −0.33 eV for P on O (−), 1.56 eV for O on P (5−), 1.18 eV for O on Ca (2−), 1.34 eV for Mg on P (2−, spin 1/2), 1.49 eV for O on Mg (2−), 3.08 eV for O on P (4−, spin 1/2), 2.63 eV for Mg on O (3−, spin 1/2), 3.51 eV for Mg on O (4−), 2.08 eV for Mg on O (2−), 1.05 eV for interstitial O (−, spin 1/2), 4.57 eV for Ca on O (4−), 3.68 eV for Ca on O (3−, spin 1/2), 4.62 eV for O on P (3−), 3.22 eV for Ca on O (2−), 1.85 eV for the Ca vacancy (−, spin 1/2), 1.98 eV for the Mg vacancy (−, spin 1/2), 7.74 eV for O on P (2−, spin 1/2), 4.40 eV for Mg on O (−, spin 1/2), 5.15 eV for Ca on O (−, spin 1/2), 5.75 eV for O on Mg (−, spin 1/2) and 12.09 eV for O on P (−). Where a defect costs more at a greater charge, by these energies it never takes that charge with the Fermi level in the gap. For O on Ca (4−), O on Ca (−), a lower form of O on Mg (4−), a lower form of O on P (5−), O on P (7−), a lower form of Ca on O (4−), a lower form of Mg on O (4−), a lower form of P on O (3−) and P on O (2−) there is only a rough estimate from PBEsol, by which each would pin the Fermi level later. Around the Ca vacancy (2−), its 7 nearest O (at first 2.28 to 2.68 Å away) move by up to 0.2 Å outwards.", "HSE06 often falls short in a gap this wide. DD-RSH-CAM, a hybrid whose exact exchange follows the crystal's screening in r²SCAN, puts the band edges 9.7 eV apart, by our DFT code and without spin–orbit coupling. In oxides that is often 0.5 eV or more too wide. With its edges in place of HSE06's, the same defects would give an n-type limit of 3.02 eV. That can't be trusted across so large a difference, but the limits from HSE06 are probably too hopeful.", "The O vacancy (3+), O on Ca (2+), O on Mg (2+), O on Mg (+), O on P (3+), O on P (2+), P on O (7+), P on O (6+) and P on Ca (4+) are left out, since each doesn't hold that charge here, and takes electrons from the valence band or from distant atoms. Whether a defect holds a charge was tested only in PBEsol or r²SCAN, so a state that is left out might be held with the Fermi level between r²SCAN's band edge and HSE06's. One of the runs for O on Ca (4−) gave no usable energy, so a cheaper form may have been missed. A hole or an electron in a wide orbital that is made of a band's own states is taken to move with that band's edge from r²SCAN to HSE06. The formation energies above include that change, which is 0.85 eV for the Ca vacancy (−, spin 1/2) and 0.85 eV for the Mg vacancy (−, spin 1/2)."]}, "run_times": {"this_property": ["Our DFT code, r²SCAN single point (22 atoms, 48 k-points): 14 s on 4 vCPUs (AMD EPYC).", "Our DFT code, HSE06 single point with band energies (22 atoms, 3×3×3 k-mesh, bands at 1 k-point): 82 s on 16 vCPUs (AMD EPYC).", "Our DFT code, r²SCAN single point with band energies (22 atoms, 80 k-points, bands at 4 k-points): 12 s on 16 vCPUs (AMD EPYC).", "Our DFT code, r²SCAN DFPT Γ-point phonons, permittivity and Born charges with their ground state (22 atoms, 48 k-points, further k-points of its own for the field's response): 58 s on 16 vCPUs (AMD EPYC).", "pydefect, finite-size charge corrections, 230 runs: 2 to 3 s each on 4 vCPUs, summing to 9.9 min.", "Our DFT code, r²SCAN DFPT permittivity and Born charges with their ground state (22 atoms, 48 k-points, further k-points of its own for the field's response): 15 s on 16 vCPUs (AMD EPYC).", "Our DFT code, RPA@r²SCAN dielectric matrix at one q-point with its ground state (22 atoms, 4 k-points, 1,053 empty bands, 150 eV screening cutoff): 40 s on 16 vCPUs (Intel Xeon).", "Our DFT code, DD-RSH-CAM single point (22 atoms, 3×3×3 k-mesh): 78 s on 16 vCPUs (Intel Xeon).", "Our DFT code, DD-RSH-CAM's screened stand-in single point with band energies (22 atoms, 3×3×3 k-mesh, bands at 1 k-point): 45 s on 16 vCPUs (AMD EPYC).", "Its runs, timed or not, include those on the perfect crystal, and any on an element, but not those behind its hull of competing phases."]}}